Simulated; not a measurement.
{"formula": "Y2GaGe", "space_group": "P2_1/m", "property": "magnetic moments under pressure", "method": {"name": "r²SCAN, from cells of slightly less and more volume with the shape and atoms relaxed, at 0 K", "program": "dft", "known_error": "In our tests of r²SCAN on three strongly magnetic metals, the net moment's fall with pressure was within 12% of the measured one in two of them, but three times too small in YFe₂, and in 29 crystals whose d ln m/d ln V was 1 or more, another meta-GGA found no magnetic order in half, and typically differed by a factor of two in the rest."}, "caution": "The crystal's structure or ground state is in some doubt; see the notes after the results.", "structure": {"cell": {"a": 5.802, "b": 3.986, "c": 8.436, "beta": 107.72}, "sites": [["Y", "2e", 0.2069, 0.25, 0.4283], ["Y", "2e", 0.7111, 0.25, 0.9315], ["Ga", "2e", 0.632, 0.25, 0.2892], ["Ge", "2e", 0.1348, 0.25, 0.7901]], "relaxed_in": "r²SCAN", "starting_structure": "a calculated one from the Open Quantum Materials Database"}, "values": {"log_moment_slope_with_log_volume": -1.55, "hydrostatic_bulk_modulus_GPa": 79.5}, "ground_state": {"method": "r²SCAN", "program": "dft", "energy_above_hull_meV_per_atom": 0, "magnetic_order": "ferromagnetic", "kind_of_order_is_decided_in_this_method": false}, "notes_on_the_results": {"notes": ["With 2% less and more volume (steps of 0.02 in ln V), and the shape and atoms relaxed, in the same magnetic order, the pressure changes by +1.66 and −1.52 GPa, which is a bulk modulus of 79.5 GPa. Each 1% of volume changes a by 0.33%, b by 0.32% and c by 0.34%, and the angles too.", "The integral of the spin density's size, which is 0.13 μB per atom, changes by +3.14% when squeezed and by −3.05% when stretched, so d ln m/d ln V is −1.55. The net moment changes by +0.015 and −0.014 μB per formula unit.", "The remaining notes are on the crystal's structure and ground state.", "The magnetic order is undecided, since the lowest states are too close to rank with confidence. DFT often gives a metal weak moments that the real one lacks, so this one's may not be real."]}, "run_times": {"this_property": ["r²SCAN relaxation in a fixed cell, 7 runs (8 atoms, 486 k-points, spin-polarised): from 30 s (1 step) to 78 s (3 steps) on 16 vCPUs, summing to 6.2 min."]}}